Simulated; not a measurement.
{"formula": "SrPdGa3", "space_group": "I4mm", "property": "optical response and colour of a metal", "method": {"name": "r²SCAN", "program": "dft", "known_error": "In our tests on 21 metals, its reflectance near 633 nm missed the measured one by 4 percentage points in the median, but by 19 to 28 in copper, TiN and AuAl₂, and in an earlier test by 38 in VN."}, "notes": ["The spectrum is that of independent particles, without local fields or spin–orbit coupling. The free electrons' damping isn't calculated, but taken as 0.1 eV. The transitions between bands are smeared by 0.1 eV, and their lifetimes, which would smooth peaks and dips, are left out.", "A reflectance is a flat surface's at normal incidence, and the colour is that of its mirror reflection in daylight. They and ε are means over polarisations. The film is free-standing and has that mean ε, and the sunlight is AM1.5G. The sphere is far smaller than the wavelength, and a value for a range is a mean over photon energy.", "The lowest plasmon is taken as the first energy at which ε₁ rises through zero with an ε₂ under 2, or under 5 if that zero is sharp. The strongest peak of energy loss can lie far higher. Over 8 eV ε₁ often grazes zero, so the plasmon can be many eV wide, and another zero could have counted. Its energy hasn't been tested against measurement."], "values": {"unscreened_plasma_energy_of_free_electrons_eV": 5.85, "least_unscreened_plasma_energy_over_polarisations_eV": 5.36, "polarisation_of_plasmon_and_onset": "across c", "lowest_plasmon_eV": 12.69, "interband_onset_eV": null, "reflectance_percent": {"450 nm": 59, "550 nm": 70, "633 nm": 76, "650 nm": 76}, "permittivity_at_633_nm": {"ε1": -18, "ε2": 14}, "interband_ε2": {"0.5 eV": 37, "0.75 eV": 24, "1 eV": 36, "1.25 eV": 41, "1.5 eV": 40, "2 eV": 13, "3 eV": 5.4, "5 eV": 5.0}, "plasmonic_quality_−ε1/ε2_at_633_nm": 1.2, "colour_CIELAB": {"L*": 87, "a*": -1, "b*": 10, "C*": 11}, "sunlight_absorbed_by_an_opaque_piece_percent": 30, "daylight_through_a_10_nm_film_percent": 32, "width_of_hyperbolic_range_eV": 0.0, "absorption_of_a_small_sphere_in_water_um2_per_um3": {"400 to 700 nm": 25, "700 to 1350 nm": 3.4}, "mean_interband_ε2_from_800_to_2500_nm": 36}, "structure": {"cell": {"a": 4.354, "c": 10.778}, "sites": [["Sr", "2a", 0, 0, 0], ["Pd", "2a", 0, 0, 0.371], ["Ga", "2a", 0, 0, 0.6061], ["Ga", "4b", 0, 0.5, 0.2506]], "relaxed_in": "r²SCAN", "starting_structure": "a calculated one from the Alexandria database"}, "ground_state": {"method": "r²SCAN", "program": "dft", "energy_above_hull_meV_per_atom": 29, "magnetic_order": "none"}, "notes_on_the_results": {"notes": ["The free electrons' plasma energy is 5.85 eV (6.1 across c and 5.4 along c). The plasmon is given for light polarised across c, where the crystal conducts best. That polarisation's ε₁ first rises through zero at 1.12 eV, but with an ε₂ of 40 that is too damped to count as a plasmon. The lowest zero that is sharp, or has little loss, is the plasmon at 12.69 eV. By axis, the lowest plasmons are: none under 8 eV (a zero at 1.12 eV is too damped) across c and 2.88 eV (a zero at 0.87 eV is too damped) along c.", "Up to 8 eV, the mean ε₂ of the transitions between bands has local peaks of 37 at 0.5 eV, 46 at 1.4 eV and 8.9 at 3.6 eV. For light polarised across c, the ε₂ of the transitions between bands is already over 1 at 0.3 eV, the lowest energy that is looked at, so no onset is given. A clear window, in which it stays under 1 just above the plasmon, is looked for only where the plasmon lies under 5 eV.", "At 633 nm, depending on the polarisation, it reflects 79% across c and 69% along c, a contrast of 9 points by the unrounded values.", "Between 0.5 and 5 eV, a small sphere of it in water absorbs with its most prominent peak at 3.00 eV, where its cross-section for each volume is 46 μm² per μm³ and ε is −4.4 + 5.7i for the polarisation that absorbs most. By 5 eV that cross-section has risen further, to 112. The sphere's plasmon needs ε₁ near −3.5 and a small ε₂.", "From 2.89 eV to 3.55 eV, ε₁ is negative for one polarisation and positive for another, and that is the widest of several such stretches. But to count as hyperbolic it has to be larger in size than ε₂ in both, and no such range is 0.05 eV wide. Within that stretch it comes nearest at 3.08 eV, where ε is −3.4 + 5.9i across c and 3.7 + 6.5i along c.", "The remaining notes are on the crystal's structure and ground state.", "The crystal lies 29 meV per atom above another structure of this formula, one from the Materials Project in space group Cmcm."]}, "run_times": {"this_property": ["r²SCAN single point with independent-particle optics (5 atoms, 576 k-points, 75 bands, k·p interpolation between the k-points): 65 s on 4 vCPUs (Intel Xeon)."]}}